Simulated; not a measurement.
{"material": "amorphous Si₄₉C₄₀N₁₁ at 2.800 g/cm³", "nominal_atomic_percent": {"C": 40.0, "N": 11.0, "Si": 49.0}, "how_its_cells_were_made": "Learned potentials (NEPs) cooled 6 melts of about 100 atoms (starting temperature 3800 to 4300 K) at 9.1 to 560 K/ps, at the stated density. Of several coolings of each, the amorphous one of lowest energy was annealed by the learned potential PET-MAD. The amorphous ones were 1 from NEP89 and 5 from the NEP fitted to PBEsol. VASP, in r²SCAN+rVV10 without spin, then relaxed each glass's atoms at 0 K. Springs hindered gas molecules from forming while it was hot. The density is an input. So fast a quench leaves far more dangling bonds than a real film has, and the composition may really crystallise or unmix.", "cell": "Number 4 of 6. One cell's values scatter about the glass's.", "atoms_in_the_cell": {"C": 41, "N": 12, "Si": 50}, "structure": {"method": "A learned potential's quench, last relaxed in r²SCAN+rVV10 by our DFT code.", "cubic_cell_side_angstrom": 10.698, "positions_angstrom": {"C": [[8.5, 9.25, 10.08], [6.39, 8.33, 2.54], [6.24, 0.8, 9.14], [6.95, 6.43, 0.39], [9.79, 10.43, 5.43], [1.34, 0.13, 3.51], [1.61, 5.28, 9.88], [6.39, 5.39, 3.5], [5.45, 2.56, 6.24], [10.28, 7.39, 7.99], [3.78, 2.99, 9.04], [4.28, 3.2, 6.1], [9.53, 9.71, 2.42], [2.35, 3.07, 4.05], [6.73, 0.15, 1.29], [4.37, 6.08, 8.79], [2.34, 0.79, 6.49], [0.51, 7.83, 4.46], [1.03, 5.25, 2.26], [4.0, 5.88, 1.3], [0.18, 5.52, 5.39], [2.11, 4.14, 7.07], [6.94, 3.9, 9.27], [7.61, 9.59, 7.25], [0.56, 10.34, 0.37], [7.76, 2.55, 4.56], [7.3, 5.14, 6.66], [9.91, 4.12, 8.13], [8.25, 7.57, 5.08], [7.02, 10.23, 4.34], [5.45, 2.26, 3.08], [2.68, 3.1, 1.25], [5.48, 1.03, 6.22], [0.14, 2.2, 5.86], [3.89, 9.34, 4.69], [3.29, 0.34, 9.95], [3.23, 5.99, 4.41], [10.44, 2.26, 2.1], [5.55, 7.56, 5.72], [3.44, 9.41, 1.61], [8.14, 1.94, 7.1]], "N": [[2.21, 8.23, 9.58], [2.48, 7.5, 6.78], [6.77, 7.24, 8.44], [9.58, 4.5, 0.29], [9.01, 6.35, 2.62], [7.54, 3.07, 1.62], [5.49, 8.85, 10.32], [10.54, 7.33, 0.4], [8.95, 1.7, 10.17], [4.52, 9.25, 7.8], [10.37, 10.66, 8.29], [0.95, 2.33, 9.73]], "Si": [[3.01, 4.73, 8.67], [9.63, 6.76, 4.33], [3.34, 7.81, 8.29], [7.22, 6.63, 2.3], [1.38, 6.11, 3.95], [7.03, 8.0, 10.01], [3.66, 7.51, 5.42], [9.25, 9.2, 8.32], [5.58, 2.56, 9.75], [6.9, 6.34, 5.24], [0.33, 3.97, 6.55], [8.0, 5.17, 10.15], [9.15, 1.63, 5.47], [9.14, 2.86, 1.05], [5.73, 8.85, 4.27], [6.2, 5.53, 8.15], [3.03, 2.48, 7.3], [6.94, 3.53, 3.21], [6.17, 1.92, 1.38], [10.67, 9.58, 4.0], [9.93, 9.0, 0.69], [4.81, 10.29, 9.35], [8.24, 9.36, 5.52], [10.65, 0.88, 9.78], [3.95, 10.49, 6.26], [2.36, 9.71, 0.06], [5.02, 6.24, 10.66], [3.03, 4.31, 5.4], [0.85, 7.09, 9.64], [7.64, 9.85, 2.62], [6.33, 1.24, 4.47], [1.19, 3.31, 2.47], [7.18, 3.3, 6.18], [7.6, 0.24, 10.34], [4.47, 5.37, 3.03], [2.71, 2.08, 10.3], [6.17, 8.38, 7.27], [0.71, 7.17, 6.32], [3.8, 3.11, 2.82], [0.37, 0.5, 6.76], [1.61, 1.56, 4.8], [2.88, 9.86, 3.21], [8.98, 5.8, 8.03], [0.28, 3.99, 9.63], [6.9, 0.62, 7.42], [5.29, 9.31, 1.31], [10.21, 5.92, 1.44], [8.5, 2.88, 8.58], [2.42, 5.01, 0.93], [0.15, 0.5, 2.05]]}}, "density": {"method": "It's an input.", "g_per_cm3": 2.8}, "pressure": {"method": "The static pressure at that density, in r²SCAN+rVV10 by our DFT code.", "known_error": "It was within 1.5 GPa of VASP's in 19 films. It depends on the quench, and isn't a prediction of a deposited film's stress.", "caution": "Some of these results are doubtful; see the notes after them.", "gpa": -11.7, "notes_on_the_results": {"caution": ["At this density the quenched network is strongly stretched, so the values below aren't those of a film that is free of stress."]}}, "thermal_conductivity": {"method": "Calculated by the harmonic theory of Allen and Feldman, in r²SCAN+rVV10 without spin, by our plane-wave PAW DFT code. That relaxed the cell's atoms again at its volume, to 0.003 eV/Å, and found its force constants by perturbation theory, at 500 eV and the k-point (¼, ¼, ¼). They were interpolated to 4×4×4 wavevectors, with the long-ranged forces of the Born charges. A mode's diffusivity sums its couplings to the others by the heat flux, and we gave that sum's delta function a Gaussian's standard deviation of 1.7 meV, which is four spacings of the lower half of the modes. The modes have Bose–Einstein statistics, and the structure is frozen at every temperature. Anharmonicity, the long free paths of sound waves, any electrons' heat and a film's interfaces are left out.", "known_error": "It failed its check, and can read far too low. For 17 films of silicon nitride, silicon and carbon at room temperature, it gave a median 0.7 of the measured value, and 0.4 to 1.0 for eight in ten. It told them apart no better than one constant does. Hydrogenated silicon came out at a third of the measured value, and a bulk diamond-like carbon at under a tenth. Three carbon films read 0.8 to 1.5 at room temperature, and 0.4 to 0.9 at 100 K.", "cautions": ["Some of these results are doubtful; see the notes after them."], "at_300_k_w_per_m_k": 1.55, "along_x_y_and_z_at_300_k_w_per_m_k": [1.63, 1.4, 1.63], "by_temperature_w_per_m_k": {"100 K": 0.617, "150 K": 0.979, "200 K": 1.24, "250 K": 1.42, "300 K": 1.55, "400 K": 1.72, "500 K": 1.81, "600 K": 1.86}, "notes_on_the_results": {"cautions": ["In this cell, halving or doubling the Gaussian changes the value at 300 K by 17%.", "In this cell, halving or doubling the Gaussian changes the value at 100 K by 34%."]}}, "dielectric_response": {"method": "Perturbation theory in r²SCAN+rVV10 by our DFT code, on a shifted 2×2×2 mesh, with the ions' part from the harmonic modes at Γ. One soft mode can dominate that part in a cell.", "known_error": "These weren't checked against measurements, and defect levels in a quenched cell's gap can inflate them. In 16 cells the electronic constant was a median 7% above that of a method in VASP, and the static one 11%.", "electronic_dielectric_constant": 7.04, "static_dielectric_constant": 11.8, "mean_born_charges_e": {"C": -2.54, "N": -3.06, "Si": 2.82}}, "run_times": ["r²SCAN+rVV10 relaxation, perturbation theory with a field and Allen–Feldman sums in our DFT code (103 atoms): 653 s on 16 vCPUs (AMD EPYC)."]}